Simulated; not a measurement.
{"formula": "YAgAl2", "space_group": "R-3m", "property": "Bader charges", "method": {"name": "r²SCAN, with Bader's analysis of the density", "program": "our DFT code", "known_error": "In our tests on over 100 crystals, our DFT code's and VASP's mean charges of an element differed by 0.01 e in the median, and by about 0.3 e at most, in perchlorates, where our DFT code's match a calculation with all the electrons."}, "notes": ["Sites are numbered by element in the order of the structure's list, and are given only where an element's atoms differ by 0.05 e or more.", "A Bader charge is not an oxidation state: in a salt it's usually smaller, and in an alloy it also counts how the atoms share the space.", "Our own script averages the atoms' charges, and gives any maximum of the density on a bond between two like atoms of a non-metal or metalloid to those atoms.", "Electrons between the atoms, as in an electride, count as an atom's unless the density has a maximum there."], "values": {"mean_charges_e": {"Y": 1.53, "Ag": -1.56, "Al": 0.02}, "charges_of_unlike_sites_e": {"Y1": 1.67, "Y2": 1.46, "Ag1": -1.65, "Ag2": -1.52}, "mean_basin_volumes_Å3": {"Y": 17.0, "Ag": 25.2, "Al": 17.9}}, "structure": {"cell": {"a": 5.554, "c": 26.268}, "sites": [["Y", "3a", 0, 0, 0], ["Y", "6c", 0, 0, 0.1416], ["Ag", "3b", 0, 0, 0.5], ["Ag", "6c", 0, 0, 0.3352], ["Al", "18h", 0.1635, 0.8365, 0.2497]], "relaxed_in": "r²SCAN", "starting_structure": "a calculated one, made by putting other elements into a structure from the Materials Project or the Crystallography Open Database and relaxing it with the learned potential PET-OMat"}, "ground_state": {"method": "r²SCAN", "program": "our DFT code", "energy_above_hull_meV_per_atom": 18, "magnetic_order": "none"}, "run_times": {"this_property": ["Our DFT code, r²SCAN single point with Bader charges (12 atoms, 392 k-points, spin-polarised): 32 s on 16 vCPUs (AMD EPYC)."]}}